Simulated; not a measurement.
{"material": "amorphous SiO₂/largely crystalline HfO₂ with an oxide layer of 75% Zr and 25% Sc", "family": "dipole layers between amorphous silica and largely crystalline hafnia", "design": {"dopant": "Zr", "codopant": "Sc", "share": 25}, "added_cations_1e14_per_cm2": {"Sc": 1.81, "Zr": 5.44}, "method": "Learned potentials made this structure. NEP89 quenched the two films, and PET-MAD relaxed them, and then, with every mass set to 25 u, melted the middle of the stack at 5000 K, held it at 3200 K for 4.5 ps, cooled it to 1400 K in 9 ps and then to 100 K, and relaxed it. r²SCAN at 500 eV (PAW, Γ point, dipole correction) then relaxed it for up to 12 steps, towards 0.12 eV/Å. Atoms tagged 0 stayed where the potentials put them, and those tagged 2 moved as one body. The undoped stacks' and crystalline oxides' values were calculated beforehand in the DFT code, with the same PAW files. A threshold shift is the vacuum step of a blank, which is the same stack with a layer of HfO₂, less this stack's.", "check_against_measurements": "This method missed its check: for six elements, differences between mean shifts were 0.32 V off, where 0.25 was allowed and predicting no change gives 0.44. That supports a large change's direction, and not its size. The other quantities are unchecked. Measured with Sc alone, in other stacks: −0.05 V for a whole film of its oxide, with fixed charge taken out (Adachi et al., ECS Transactions 11(4), 157, 2007). No measured shift was compared for Zr.", "limits": "There is no silicon channel, gate metal or fixed charge, and the layer was put at the interface by hand. The potentials have no explicit long-range electrostatics. PET-MAD's energies favour large dipoles more than r²SCAN's do, so it probably exaggerates differences between layers. The slab's free faces can set its gap. The melt's height is fixed by an assumed volume for each oxide, which the added thickness mostly repeats.", "note": "This is one small glass. Its step scatters from glass to glass by 0.6 to 1.2 V, depending on the layer, so only the mean of many is a prediction. A state's shares are as the DFT code divides it among the atoms, and another division would give other shares.", "zero_of_the_shifts": "The blank only adds HfO₂ to HfO₂, which should shift nothing, yet its vacuum step lies 0.26 ± 0.05 V from that of the stack with no layer, for an unknown cause. So the zero of these shifts is unsure by about that much, and those from the blank were mostly more negative than the measured ones. This layer's mean shift is negative from the blank and positive from the stack with no layer, so the calculation doesn't show which way it moves a threshold.", "threshold_shift_of_all_cells_V": {"mean": -0.095, "standard_error": 0.066, "cells": 127, "mean_from_the_stack_with_no_layer": 0.167}, "r2SCAN": {"vacuum_step_hafnia_less_silica_eV": -0.594, "slab_gap_eV": 3.902, "highest_filled_state_shares": {"Si": 0.0, "O": 0.94, "Hf": 0.05, "Zr": 0.02, "Sc": 0.0}, "lowest_empty_state_shares": {"Si": 0.0, "O": 0.45, "Hf": 0.54, "Zr": 0.01, "Sc": 0.0}, "threshold_shift_V": -1.259, "largest_force_left_eV_per_angstrom": 0.101, "dopants": {"Sc": {"effective_coordination_number": 4.24, "oxygen_bond_angstrom": 2.027, "share_of_its_oxygens_on_Si": 0.33, "share_of_its_oxygens_on_Hf": 0.44}, "Zr": {"effective_coordination_number": 4.55, "oxygen_bond_angstrom": 2.03, "share_of_its_oxygens_on_Si": 0.36, "share_of_its_oxygens_on_Hf": 0.48}}, "Si_O_Si_bridges": 40, "oxygens_on_one_Si": 15, "O_O_bonds": 0}, "structure_from_the_learned_potentials": {"cell_angstrom": [10.5, 10.5, 29.0], "elements": "Si Si Si O O O O O Si O O O O O O O O O Si O Si O O O Si O O O O O Si O Si O O Si Si O Si Si Si O O O Si O O O Si O O Si O Si Si O O O O O O O O Si O O O Si Si O Si Si Hf O O Hf Hf O Hf O O O O O O Hf O Hf O Hf Hf O O Hf Hf O O O O Hf O O Hf O O O O Hf Hf Hf O Hf O O O O O Hf O O O O O Hf O Hf Hf O Hf O O O Hf O Hf O O O O O Hf O O O O O O Zr Sc Zr O O O O Zr O Zr O O Sc O O O Zr O O Zr", "tags": "10100011001001011011010010101011010110001111011001101101000110010101100012212221222112122222121212221112112111221111212111212122111122222121112111111111111111111111111", "positions_angstrom": [[5.453, 9.532, 10.825], [5.356, 6.507, 5.815], [3.979, 1.328, 9.394], [4.18, 5.397, 5.654], [1.628, 4.806, 5.582], [1.114, 8.47, 7.749], [3.783, 2.708, 10.165], [2.743, 7.129, 16.278], [8.049, 5.33, 6.027], [6.78, 2.412, 8.48], [1.436, 0.548, 15.243], [6.089, 2.103, 5.963], [2.906, 4.525, 7.878], [10.178, 1.743, 12.95], [0.042, 10.028, 5.95], [9.749, 5.204, 16.478], [4.002, 9.712, 11.512], [6.75, 5.894, 5.222], [3.241, 5.516, 9.091], [7.392, 5.419, 12.128], [1.043, 8.726, 6.157], [5.416, 8.342, 9.709], [2.514, 9.02, 5.598], [9.442, 9.755, 8.283], [0.954, 0.827, 9.372], [4.476, 9.098, 7.501], [6.74, 9.508, 11.737], [7.927, 3.803, 6.535], [3.655, 0.55, 13.836], [8.487, 1.21, 6.732], [8.796, 5.244, 11.364], [2.562, 0.635, 9.356], [0.017, 8.71, 8.907], [9.888, 6.284, 11.941], [3.513, 2.834, 5.941], [8.261, 4.806, 16.766], [0.124, 2.775, 11.742], [0.571, 7.324, 5.496], [4.574, 1.642, 6.314], [4.758, 7.742, 8.335], [4.767, 3.882, 10.727], [0.471, 1.929, 10.417], [5.443, 0.655, 10.067], [1.361, 3.871, 15.084], [0.358, 5.767, 5.935], [9.362, 3.73, 11.626], [0.624, 9.799, 9.964], [5.62, 6.753, 7.398], [9.351, 6.058, 8.461], [2.23, 5.306, 10.328], [8.765, 5.188, 9.687], [4.083, 9.208, 5.92], [4.733, 5.098, 9.65], [3.106, 0.555, 15.381], [9.804, 0.37, 7.154], [9.799, 7.377, 9.323], [4.896, 7.964, 5.196], [0.142, 5.61, 7.556], [4.504, 1.344, 7.919], [6.194, 3.147, 10.857], [3.43, 1.693, 16.442], [0.369, 1.413, 7.859], [4.37, 0.25, 5.496], [2.415, 4.9, 11.928], [9.456, 5.36, 5.2], [2.064, 6.159, 12.81], [3.315, 7.041, 8.501], [3.513, 9.571, 13.078], [6.802, 1.889, 10.028], [8.207, 6.273, 7.347], [3.06, 4.377, 6.255], [7.349, 2.369, 6.944], [7.363, 2.201, 15.106], [9.9, 5.128, 23.748], [6.404, 7.935, 23.803], [6.494, 2.227, 18.471], [1.154, 9.086, 23.372], [9.902, 10.378, 23.749], [8.151, 3.836, 23.377], [4.672, 6.114, 18.184], [1.152, 7.616, 21.982], [1.15, 5.092, 21.79], [2.901, 5.128, 23.744], [9.807, 3.611, 19.765], [1.078, 3.36, 17.981], [2.902, 1.252, 22.274], [7.443, 4.322, 15.456], [8.154, 9.085, 23.377], [6.399, 2.686, 23.804], [6.401, 1.249, 22.279], [1.152, 3.836, 23.372], [8.15, 2.365, 21.99], [4.711, 3.073, 18.263], [2.903, 6.502, 22.274], [8.201, 4.973, 19.709], [4.66, 10.342, 21.791], [3.111, 0.919, 19.857], [2.903, 7.938, 23.799], [4.657, 5.092, 21.792], [4.652, 3.836, 23.374], [2.85, 8.843, 20.013], [2.838, 3.706, 19.796], [1.121, 9.956, 19.646], [8.153, 7.615, 21.988], [1.073, 0.88, 18.16], [6.524, 3.719, 19.891], [8.151, 5.089, 21.794], [2.896, 7.35, 18.452], [7.872, 9.846, 16.456], [2.75, 2.244, 18.301], [4.655, 7.616, 21.986], [9.9, 1.25, 22.276], [1.365, 8.721, 17.952], [9.864, 6.093, 20.158], [1.48, 3.575, 12.177], [6.484, 6.262, 20.125], [8.151, 10.34, 21.794], [6.348, 7.52, 18.411], [6.401, 5.126, 23.751], [9.374, 2.168, 15.98], [6.415, 8.369, 16.238], [1.995, 9.025, 13.186], [1.15, 10.341, 21.79], [9.93, 2.133, 18.368], [9.905, 7.938, 23.8], [4.603, 9.874, 19.796], [4.656, 9.086, 23.374], [1.15, 2.365, 21.983], [1.049, 4.823, 19.647], [4.605, 8.656, 18.152], [1.426, 5.953, 18.077], [6.168, 0.939, 19.942], [6.403, 6.5, 22.278], [4.653, 2.367, 21.984], [9.901, 6.501, 22.276], [6.402, 10.376, 23.753], [2.903, 10.379, 23.742], [6.394, 8.879, 19.989], [2.9, 2.688, 23.798], [6.451, 1.27, 16.569], [4.648, 4.732, 19.661], [9.908, 0.993, 20.127], [9.902, 2.688, 23.801], [7.828, 0.336, 14.365], [8.146, 3.482, 17.855], [8.298, 0.733, 18.146], [4.046, 4.446, 12.083], [8.39, 10.464, 12.448], [6.265, 4.821, 13.666], [1.163, 8.941, 15.989], [8.021, 1.18, 10.724], [3.263, 9.544, 15.915], [2.928, 6.181, 20.164], [9.662, 9.09, 12.555], [0.438, 2.238, 14.819], [6.258, 2.845, 13.697], [8.325, 9.86, 19.744], [8.035, 8.657, 18.096], [4.576, 8.553, 13.71], [1.126, 5.596, 16.067], [7.594, 5.872, 17.822], [9.727, 9.52, 16.034], [0.46, 7.289, 14.93], [0.534, 7.563, 12.964], [9.995, 8.923, 19.991], [5.163, 5.992, 14.75], [4.609, 7.685, 15.466]]}, "structure_after_r2SCAN": {"cell_angstrom": [10.5, 10.5, 29.0], "elements": "Si Si Si O O O O O Si O O O O O O O O O Si O Si O O O Si O O O O O Si O Si O O Si Si O Si Si Si O O O Si O O O Si O O Si O Si Si O O O O O O O O Si O O O Si Si O Si Si Hf O O Hf Hf O Hf O O O O O O Hf O Hf O Hf Hf O O Hf Hf O O O O Hf O O Hf O O O O Hf Hf Hf O Hf O O O O O Hf O O O O O Hf O Hf Hf O Hf O O O Hf O Hf O O O O O Hf O O O O O O Zr Sc Zr O O O O Zr O Zr O O Sc O O O Zr O O Zr", "tags": "10100011001001011011010010101011010110001111011001101101000110010101100012212221222112122222121212221112112111221111212111212122111122222121112111111111111111111111111", "positions_angstrom": [[5.486, 9.497, 10.795], [5.356, 6.507, 5.815], [3.98, 1.286, 9.39], [4.18, 5.397, 5.654], [1.628, 4.806, 5.582], [1.114, 8.47, 7.749], [3.771, 2.673, 10.139], [2.798, 6.93, 16.19], [8.049, 5.33, 6.027], [6.78, 2.412, 8.48], [1.477, 0.384, 15.15], [6.089, 2.103, 5.963], [2.906, 4.525, 7.878], [10.192, 1.661, 12.902], [0.042, 10.028, 5.95], [9.834, 4.952, 16.338], [4.015, 9.631, 11.432], [6.75, 5.894, 5.222], [3.248, 5.51, 9.096], [7.396, 5.327, 12.1], [1.043, 8.726, 6.157], [5.474, 8.311, 9.678], [2.514, 9.02, 5.598], [9.442, 9.755, 8.283], [0.968, 0.809, 9.355], [4.476, 9.098, 7.501], [6.767, 9.474, 11.708], [7.927, 3.803, 6.535], [3.699, 0.386, 13.759], [8.487, 1.21, 6.732], [8.795, 5.172, 11.333], [2.57, 0.583, 9.32], [0.017, 8.71, 8.907], [9.904, 6.193, 11.894], [3.513, 2.834, 5.941], [8.359, 4.559, 16.688], [0.128, 2.724, 11.721], [0.571, 7.324, 5.496], [4.574, 1.642, 6.314], [4.758, 7.742, 8.335], [4.761, 3.837, 10.707], [0.499, 1.919, 10.386], [5.456, 0.624, 10.05], [1.499, 3.708, 15.012], [0.358, 5.767, 5.935], [9.354, 3.656, 11.585], [0.617, 9.793, 9.966], [5.62, 6.753, 7.398], [9.351, 6.058, 8.461], [2.242, 5.303, 10.339], [8.768, 5.155, 9.66], [4.083, 9.208, 5.92], [4.736, 5.07, 9.648], [3.142, 0.383, 15.296], [9.804, 0.37, 7.154], [9.796, 7.377, 9.319], [4.896, 7.964, 5.196], [0.142, 5.61, 7.556], [4.504, 1.344, 7.919], [6.183, 3.102, 10.848], [3.48, 1.517, 16.349], [0.369, 1.413, 7.859], [4.37, 0.25, 5.496], [2.422, 4.84, 11.929], [9.456, 5.36, 5.2], [2.077, 6.065, 12.856], [3.315, 7.041, 8.501], [3.532, 9.421, 12.99], [6.807, 1.859, 10.016], [8.207, 6.273, 7.347], [3.06, 4.377, 6.255], [7.349, 2.369, 6.944], [7.417, 2.006, 15.048], [9.976, 4.782, 23.662], [6.48, 7.589, 23.717], [6.573, 1.942, 18.421], [1.23, 8.74, 23.286], [9.978, 10.032, 23.663], [8.227, 3.49, 23.29], [4.744, 5.806, 18.105], [1.228, 7.27, 21.895], [1.227, 4.746, 21.704], [2.977, 4.783, 23.657], [9.87, 3.283, 19.686], [1.14, 3.037, 17.908], [2.978, 0.907, 22.187], [7.501, 4.117, 15.389], [8.23, 8.739, 23.29], [6.475, 2.34, 23.718], [6.477, 0.903, 22.192], [1.228, 3.49, 23.285], [8.226, 2.019, 21.904], [4.783, 2.759, 18.221], [2.979, 6.156, 22.187], [8.282, 4.672, 19.627], [4.736, 9.996, 21.705], [3.179, 0.587, 19.776], [2.979, 7.593, 23.713], [4.734, 4.747, 21.706], [4.728, 3.49, 23.288], [2.923, 8.51, 19.93], [2.9, 3.382, 19.726], [1.178, 9.632, 19.572], [8.229, 7.269, 21.901], [1.149, 0.551, 18.062], [6.617, 3.406, 19.819], [8.227, 4.743, 21.707], [2.968, 7.036, 18.367], [7.904, 9.64, 16.374], [2.817, 1.94, 18.245], [4.731, 7.271, 21.899], [9.976, 0.904, 22.19], [1.41, 8.402, 17.898], [9.951, 5.768, 20.061], [1.475, 3.525, 12.156], [6.555, 5.942, 20.034], [8.227, 9.994, 21.708], [6.415, 7.222, 18.331], [6.478, 4.78, 23.664], [9.442, 1.966, 15.902], [6.466, 8.187, 16.1], [2.004, 8.917, 13.068], [1.226, 9.996, 21.703], [10.006, 1.823, 18.286], [9.981, 7.592, 23.713], [4.665, 9.543, 19.718], [4.732, 8.74, 23.288], [1.226, 2.019, 21.896], [1.12, 4.503, 19.549], [4.672, 8.355, 18.037], [1.531, 5.623, 17.967], [6.246, 0.607, 19.848], [6.48, 6.154, 22.191], [4.729, 2.021, 21.898], [9.977, 6.155, 22.189], [6.479, 10.03, 23.666], [2.98, 10.033, 23.656], [6.448, 8.544, 19.915], [2.976, 2.342, 23.711], [6.514, 1.03, 16.483], [4.718, 4.421, 19.58], [9.989, 0.656, 20.031], [9.978, 2.342, 23.715], [7.918, 0.162, 14.301], [8.229, 3.234, 17.764], [8.343, 0.477, 18.077], [4.039, 4.369, 12.068], [8.446, 10.4, 12.382], [6.321, 4.641, 13.646], [1.203, 8.785, 15.976], [8.043, 1.144, 10.668], [3.304, 9.378, 15.844], [3.0, 5.852, 20.072], [9.699, 9.008, 12.481], [0.518, 2.108, 14.772], [6.348, 2.65, 13.615], [8.386, 9.556, 19.654], [8.058, 8.409, 17.987], [4.57, 8.361, 13.591], [1.214, 5.44, 15.947], [7.7, 5.624, 17.744], [9.786, 9.374, 16.014], [0.482, 7.185, 14.88], [0.543, 7.471, 12.925], [10.045, 8.598, 19.892], [5.214, 5.813, 14.708], [4.651, 7.526, 15.377]]}, "run_times": ["melt and quench of 2 cells with the learned potential PET-MAD, 64 runs (167 atoms): 2,352 to 5,204 s each on 4 vCPUs (AMD EPYC, Intel Xeon).", "r²SCAN relaxation, 128 runs (167 atoms): 99 to 1,208 s each on 16 vCPUs (AMD EPYC, Intel Xeon).", "HSE06 single point, 4 runs (167 atoms): 460 to 646 s each on 16 vCPUs (AMD EPYC)."]}